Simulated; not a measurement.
{"formula": "PbI2", "space_group": "R-3m", "property": "effective masses", "method": {"name": "r²SCAN+rVV10 without spin–orbit coupling or phonons, as the bare bands' conductivity masses, averaged over each edge's carriers at 300 K", "program": "The DFT code and BoltzTraP2 26.3.1", "known_error": "Without spin–orbit coupling, masses in compounds of Tl, Pb, Bi, Po or At can be far off, and in our tests on two lead chalcogenides were about four times the measured ones or more."}, "notes": ["A carrier's mass is the harmonic mean over directions.", "The distance to the next band is the least at one k-point, among the states within 0.1 eV of the edge.", "Spin–orbit coupling on its heavy atoms can change the masses markedly.", "The remaining notes are on the crystal's structure and ground state.", "Without spin–orbit coupling, the gap in r²SCAN+rVV10 of a halide of Tl or Pb is typically about 10% too narrow.", "With spin–orbit coupling a gap in r²SCAN+rVV10 is usually too narrow, so it needn't be nearer the real one than the gap without."], "structure": {"cell": {"a": 4.561, "c": 42.442}, "sites": [["Pb", "6c", 0, 0, 0.0831], ["I", "6c", 0, 0, 0.2059], ["I", "6c", 0, 0, 0.3721]], "relaxed_in": "r²SCAN+rVV10", "starting_structure": "a calculated one from the Materials Project"}, "values": {"electron_mass_mₑ": 0.39, "electron_masses_by_direction_mₑ": {"in the ab plane": 0.28, "along c": 2.2}, "electron_density_of_states_mass_mₑ": 0.49, "effective_density_of_conduction_states_at_300_K_per_cm3": 8.7e+18, "conduction_bottom_at": "Γ", "distance_to_the_next_conduction_band_eV": 0.03, "hole_mass_mₑ": 1.1, "hole_masses_by_direction_mₑ": {"in the ab plane": 1.4, "along c": 0.82}, "hole_density_of_states_mass_mₑ": 1.1, "effective_density_of_valence_states_at_300_K_per_cm3": 2.9e+19, "valence_top_at": "Γ", "distance_to_the_next_valence_band_eV": 0.26}, "ground_state": {"method": "r²SCAN+rVV10", "program": "dft", "energy_above_hull_meV_per_atom": 0, "magnetic_order": "none"}, "run_times": {"this_property": ["r²SCAN+rVV10 single point with band energies (6 atoms, 49 k-points, bands at 30 k-points): 10 s on 4 vCPUs (AMD EPYC).", "r²SCAN+rVV10 single point with band energies, 5 runs (6 atoms, 49 k-points): from 5 s (bands at 148 k-points) to 10 s (bands at 320 k-points) on 16 vCPUs (AMD EPYC), summing to 39 s.", "BoltzTraP2, band interpolation and Boltzmann transport (6 atoms, 4 bands, 588 irreducible k-points): 14 s on 4 vCPUs (AMD EPYC).", "Together these used 12 vCPU-minutes."]}}